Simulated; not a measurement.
{"formula": "PdGaAl", "space_group": "I4mm", "property": "plasma frequency and Fermi velocity", "method": {"name": "r²SCAN", "program": "The DFT code and BoltzTraP2 26.3.1", "known_error": "In our tests on 28 metals, its plasma frequencies missed the measured ones by 13% in the median and were mostly too high, most of all in the magnets Fe and FeSn, at 1.7 and 2.6 times the measured."}, "notes": ["BoltzTraP2 interpolated the bands from 387 irreducible k-points. The sums over the Fermi surface are at 300 K, without spin–orbit coupling. The plasma frequency is Drude's, unscreened. All electrons are taken to have one mean free path λ, which isn't calculated. Correlations that make electrons heavier are left out."], "structure": {"cell": {"a": 3.344, "c": 8.035}, "sites": [["Pd", "2a", 0, 0, 0], ["Ga", "2a", 0, 0, 0.3334], ["Al", "2a", 0, 0, 0.6586]], "relaxed_in": "r²SCAN", "starting_structure": "a calculated one from the Alexandria database"}, "values": {"plasma_frequency_eV": 6.89, "rms_fermi_velocity_1e5_m_per_s": 11.1, "resistivity_times_mean_free_path_1e-16_ohm_m2": 11.7, "lowest_plasma_frequency_eV": 4.34, "highest_plasma_frequency_eV": 7.86, "resistivity_times_mean_free_path_along_best_axis_1e-16_ohm_m2": 9.19, "resistivity_times_mean_free_path_along_worst_axis_1e-16_ohm_m2": 25.7}, "ground_state": {"method": "r²SCAN", "program": "dft", "energy_above_hull_meV_per_atom": 115, "magnetic_order": "none"}, "notes_on_the_results": {"notes": ["The plasma frequency is 7.86 eV in the ab plane and 4.34 along c, with a root mean square of 6.89. On their own k-mesh, these sums have 0.22 states per eV and atom at the Fermi level.", "The resistivity times λ is 9.19 × 10⁻¹⁶ Ω m² in the ab plane and 25.7 along c, with a harmonic mean of 11.7."]}, "run_times": {"this_property": ["r²SCAN single point with band energies, 3 runs (3 atoms, 972 k-points): from 11 s (bands at 153 k-points) to 31 s (bands at 320 k-points) on 4 vCPUs (Intel Xeon), summing to 56 s.", "BoltzTraP2, band interpolation and Boltzmann transport, 2 runs (3 atoms, 3 bands): 6 s (153 irreducible k-points) and 6 s (387 irreducible k-points) on 4 vCPUs (AMD EPYC).", "Together these used 4.5 vCPU-minutes."]}}